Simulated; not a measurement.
{"formula": "Na2Ag3F8", "space_group": "P-1", "property": "magnetic ground state among collinear orders", "method": {"name": "r²SCAN", "program": "dft", "known_error": "On insulators without a U in our tests, it told rightly whether a magnet has a net moment or is an antiferromagnet in 124 of 135, missed measured ordered moments by 0.4 μB on average, and gave an order to 9 of 22 that really have none. Its competing phases and elements may have used any of our builds. Put on one zero, their energies agreed within 0.13 meV per atom in nine of ten, but about one magnetic run in fifty ended in another state."}, "notes": ["The moments are spins alone, and a site's is that within a sphere whose radius is about 0.4 of its atom's shortest bond.", "A label such as Ag1 counts that element's sites, in the structure's order."], "caution": "Some of these results are doubtful; see the notes after them.", "structure": {"cell": {"a": 5.767, "b": 6.497, "c": 6.509, "alpha": 61.89, "beta": 69.58, "gamma": 72.89}, "sites": [["Na", "2i", 0.1435, 0.3024, 0.2676], ["Ag", "1a", 0, 0, 0], ["Ag", "2i", 0.4718, 0.7557, 0.2706], ["F", "2i", 0.0664, 0.8993, 0.3354], ["F", "2i", 0.1094, 0.3274, 0.8972], ["F", "2i", 0.3915, 0.4322, 0.3698], ["F", "2i", 0.4698, 0.9076, 0.8413]], "relaxed_in": "r²SCAN", "starting_structure": "a calculated one from the Alexandria database"}, "values": {"magnetic_order": "antiferromagnetic", "kind_of_order_is_decided_in_this_method": false, "net_moment_μB_per_formula_unit": 0.0, "site_moments_μB": {"Ag1": [0.56, -0.56], "Ag2": [0.54, -0.54], "F4": [0.11, -0.11], "F3": [0.14, -0.14], "F2": [0.15, -0.15], "F1": [0.03, -0.03]}, "list_of_orders_from_another_structure_or_filling": [{"order": "spins opposed in none of the Ag–Ag pairs at 3.24 Å, all at 3.36 Å and all at 5.48 Å", "energy_meV_per_magnetic_atom": -4.2}, {"order": "parallel spins", "energy_meV_per_magnetic_atom": 0}, {"order": "spins opposed in all of the Ag–Ag pairs at 3.24 Å, all at 3.36 Å and half at 5.48 Å", "energy_meV_per_magnetic_atom": 0.6}, {"order": "the ground state's order (spins opposed in none of the Ag–Ag pairs at 3.24 Å, half at 3.36 Å and none at 5.48 Å)", "energy_meV_per_magnetic_atom": 2.8}]}, "ground_state": {"method": "r²SCAN", "program": "dft", "energy_above_hull_meV_per_atom": 57}, "notes_on_the_results": {"notes": ["By their coarse meshes of k-points, the list's energies can be several meV off.", "The runs in the list of orders had another structure, spin state or filling of the orbitals than the ground state, so their energies don't measure the coupling of its spins.", "The crystal's relaxation began in space group C2/m with 13 atoms in the primitive cell, and didn't keep that symmetry.", "The magnetic order is undecided, since the lowest states are too close to rank with confidence. One of them has a net moment of 3.0 μB per formula unit, and the values are for another. Spins are parallel out to 3.28 Å, and opposed in all of the Ag1–Ag2 pairs at 3.35 Å and in none at 3.37 Å. The spins form (101) layers 1.1 to 2.2 Å apart, three up and three down.", "This is the lowest state found from 26 collinear starts. The list's distances and energies, per Ag, are from rougher runs with fewer k-points, on one structure from earlier in the search, far from the final one. With the two compared states relaxed and with the full k-points, this state lies 0.2 meV per Ag below parallel spins. The order that is lowest in the list ends 1.1 meV per Ag above this one. The gap depends on the order: in r²SCAN and on the same k-points, another state, with a net moment of 3.0 μB per formula unit, has a gap that is 0.13 eV narrower. The list leaves out further states, from +3.5 up.", "Parallel spins gain 27 meV per Ag by a distortion that changes the crystal's symmetry, to which an opposed order led, and the comparison allows for that.", "Without a U, the gap in r²SCAN of a compound with moments on an open d shell can be several times too narrow."]}}